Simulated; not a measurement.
{"formula": "C5H4ClNO3S", "space_group": "P2_1/c", "property": "orbital make-up of the electronic states", "method": {"name": "r²SCAN+rVV10, with Löwdin's projections of the states", "program": "our DFT code", "known_error": "In our tests on 61 crystals, our DFT code and VASP agreed within 0.05 eV on a centre and 1 point on a share nine times in ten, but another choice of orbitals often changes a share by 10 to 60% of itself, and typically moves a centre by 0.1 eV, or by 0.3 for an early metal's d and 0.7 for a metal's p."}, "notes": ["Our DFT code projects the states on free atoms' orbitals, made orthogonal by Löwdin's method, and our own script averages over energy, so counts and shares are approximate.", "A shell's centre is the mean energy of the middle 80% of its filled states, over all its element's atoms, and its marks are the means around their 10% and 90% points. Its count includes its share of the bonds, so a formally empty shell has one too.", "Energies are from the valence-band top, and states are counted down to −12 eV. A shell may have gaps between its marks, so its centre is a mean and needn't be a level. Weight in a distant band can pull a mark far out, and the centre too.", "The shares of the highest filled and the lowest empty state are means over any states that are degenerate with them. Those within 0.3 eV can differ, since a flatter band nearby can outweigh that state.", "The rest of the states lies in shells that aren't named, such as most elements' outer s, or in no orbital, as between the atoms.", "The remaining notes are on the crystal's structure and ground state.", "In a crystal of molecules, the gap in r²SCAN+rVV10 was typically 35 to 45% narrower than by G₀W₀ in our tests."], "caution": "Some of these results are doubtful; see the notes after them.", "structure": {"cell": {"a": 7.1, "b": 6.6, "c": 14.607, "beta": 111.37}, "sites": [["C", "4e", 0.0176, 0.2307, 0.4031], ["C", "4e", 0.0861, 0.7107, 0.1978], ["C", "4e", 0.0913, 0.7239, 0.0361], ["C", "4e", 0.297, 0.6919, 0.2361], ["C", "4e", 0.3952, 0.681, 0.1703], ["H", "4e", 0.0221, 0.7394, 0.9572], ["H", "4e", 0.1795, 0.247, 0.9332], ["H", "4e", 0.3658, 0.6843, 0.0244], ["H", "4e", 0.4434, 0.1614, 0.3067], ["O", "4e", 0.3473, 0.1662, 0.1294], ["O", "4e", 0.3731, 0.0168, 0.8942], ["O", "4e", 0.3945, 0.6491, 0.91], ["N", "4e", 0.2915, 0.6946, 0.0736], ["S", "4e", 0.4441, 0.6694, 0.3653], ["Cl", "4e", 0.0519, 0.2062, 0.2279]], "relaxed_in": "r²SCAN+rVV10", "starting_structure": "a measured one from the Crystallography Open Database"}, "values": {"filled_shells": {"C 2p": {"electrons_per_atom": 2.7, "centre_eV": -5.13, "lower_mark_eV": -10.0, "upper_mark_eV": -1.1}, "H 1s": {"electrons_per_atom": 0.6, "centre_eV": -6.36, "lower_mark_eV": -10.4, "upper_mark_eV": -3.8}, "O 2p": {"electrons_per_atom": 4.9, "centre_eV": -2.34, "lower_mark_eV": -6.0, "upper_mark_eV": -0.2}, "N 2p": {"electrons_per_atom": 3.5, "centre_eV": -6.64, "lower_mark_eV": -11.2, "upper_mark_eV": -2.2}, "S 3p": {"electrons_per_atom": 1.5, "centre_eV": -6.26, "lower_mark_eV": -10.7, "upper_mark_eV": -4.0}, "Cl 3p": {"electrons_per_atom": 5.0, "centre_eV": -2.85, "lower_mark_eV": -6.6, "upper_mark_eV": -1.0}}, "shares_within_0.3_eV_of_the_valence_band_top_percent": {"O 2p": 96, "C 2p": 1, "Cl 3p": 1, "the rest": 1}, "shares_within_0.3_eV_of_the_conduction_band_bottom_percent": {"C 2p": 68, "N 2p": 21, "Cl 3p": 4, "O 2p": 2, "the rest": 4}, "shares_of_the_highest_filled_state_percent": {"O 2p": 94, "C 2p": 2, "Cl 3p": 2, "N 2p": 1, "the rest": 1}, "shares_of_the_lowest_empty_state_percent": {"C 2p": 67, "N 2p": 22, "Cl 3p": 3, "O 2p": 3, "the rest": 4}}, "ground_state": {"method": "r²SCAN+rVV10", "program": "our DFT code", "energy_above_hull_meV_per_atom": 272, "magnetic_order": "none"}, "notes_on_the_results": {"notes": ["What a shell has below the lowest energy that is counted, as in the 2s bands of N, O and F, is left out, so its count can be short. That limit may run through a band here, so the marks and centres of C 2p, H 1s, N 2p and S 3p may depend on it."]}, "run_times": {"this_property": ["Our DFT code, r²SCAN+rVV10 single point with density of states (60 atoms, 48 k-points, 288-point k-mesh for the density of states): 2.1 min on 16 vCPUs (Intel Xeon)."]}}